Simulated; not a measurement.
{"material": "amorphous SiO₂/largely crystalline HfO₂ with an oxide layer of Ta, at 10.9×10¹⁴ cations/cm²", "family": "thinner and thicker dipole layers between amorphous silica and largely crystalline hafnia", "design": {"dopant": "Ta", "codopant": null, "share": 50, "cations": 12}, "added_cations_1e14_per_cm2": {"Ta": 10.88}, "method": "Learned potentials made this structure. NEP89 quenched the two films, and PET-MAD relaxed them, and then, with every mass set to 25 u, melted the middle of the stack at 5000 K, held it at 3200 K for 4.5 ps, cooled it to 1400 K in 9 ps and then to 100 K, and relaxed it. r²SCAN at 500 eV (PAW, Γ point, dipole correction) then relaxed it for up to 12 steps, towards 0.12 eV/Å. Atoms tagged 0 stayed where the potentials put them, and those tagged 2 moved as one body. The undoped stacks' and crystalline oxides' values were calculated beforehand in the DFT code, with the same PAW files. A threshold shift is the vacuum step of a blank, which is the same stack with a layer of HfO₂, less this stack's. The blank's layer has as many cations as this one. What HSE06 adds to the blank is taken from a blank with eight. No cell was tested for whether bonds still join the silica to the hafnia.", "check_against_measurements": "At this dose the method failed its check. With La, Al and Y, mean shifts from the blank were 0.37 V off, where predicting no shift gives 0.29, though the three came out in the measured order. From the stack with no layer, which wasn't the check's zero, they were 0.20 V off. The measured values were interpolated or scaled from other doses, and the other elements and quantities are unchecked at this one. Measured with Ta alone, in other stacks: about +0.1 V from a cap of unknown dose (Sato et al., VLSI Symposium 2008).", "limits": "There is no silicon channel, gate metal or fixed charge, and the layer was put at the interface by hand. The potentials have no explicit long-range electrostatics. PET-MAD's energies favour large dipoles more than r²SCAN's do, so it probably exaggerates differences between layers. The slab's free faces can set its gap. The melt's height is fixed by an assumed volume for each oxide, which the added thickness mostly repeats.", "note": "This is one small glass. Its step scatters from glass to glass by 0.6 to 1.2 V, depending on the layer, so only the mean of many is a prediction. A state's shares are as the DFT code divides it among the atoms, and another division would give other shares.", "zero_of_the_shifts": "The blank only adds HfO₂ to HfO₂, which should shift nothing, yet its vacuum step lies 0.41 ± 0.05 V from that of the stack with no layer, for an unknown cause. So the zero of these shifts is unsure by about that much, and those from the blank were mostly more negative than the measured ones. This layer's mean shift is negative from the blank and positive from the stack with no layer, so the calculation doesn't show which way it moves a threshold.", "threshold_shift_of_all_cells_V": {"mean": -0.365, "standard_error": 0.061, "cells": 128, "mean_from_the_stack_with_no_layer": 0.045}, "r2SCAN": {"vacuum_step_hafnia_less_silica_eV": -0.796, "slab_gap_eV": 3.362, "highest_filled_state_shares": {"O": 0.95, "Si": 0.0, "Hf": 0.05, "Ta": 0.0}, "lowest_empty_state_shares": {"O": 0.35, "Si": 0.0, "Hf": 0.07, "Ta": 0.58}, "threshold_shift_V": -0.959, "largest_force_left_eV_per_angstrom": 0.107, "dopants": {"Ta": {"effective_coordination_number": 5.4, "oxygen_bond_angstrom": 1.96, "share_of_its_oxygens_on_Si": 0.17, "share_of_its_oxygens_on_Hf": 0.57}}, "Si_O_Si_bridges": 43, "oxygens_on_one_Si": 10, "O_O_bonds": 0}, "structure_from_the_learned_potentials": {"cell_angstrom": [10.5, 10.5, 31.0], "elements": "O Si O Si O O O O O O Si O Si O O O O Si O Si O O O Si O O Si O O O O Si Si Si O O Si O Si O O O O O O O Si Si Si O Si O Si Si O Si O O O O Si O Si Si O O O O O O Si O O Hf O O Hf Hf Hf Hf O Hf O O Hf O Hf Hf Hf Hf O Hf O O O Hf O O Hf Hf O O O O O O O O O O O Hf Hf O O O O O Hf O Hf Hf O Hf Hf O O O Hf O O O O O O O Hf O O O O O O O O O Ta O Ta O O O O O O O O Ta O O Ta O O Ta Ta O Ta O O O O O O O O Ta Ta O O O Ta O Ta O Ta O", "tags": "011100111010010010100100011001100000111000110001110100000111101111111011211212222112122221111221122112222122121211212221211211122221121111121211111111111111111111111111111111111111111111", "positions_angstrom": [[3.092, 1.121, 7.485], [0.098, 7.504, 11.932], [5.377, 6.237, 9.521], [5.616, 7.76, 10.069], [2.183, 6.984, 5.694], [3.866, 6.94, 7.734], [1.544, 2.182, 9.5], [10.19, 7.596, 10.343], [9.206, 0.252, 13.851], [9.058, 6.115, 8.403], [3.514, 9.879, 10.487], [5.565, 9.463, 7.326], [1.804, 0.98, 8.45], [3.629, 3.346, 17.671], [3.583, 2.873, 5.671], [0.832, 9.074, 6.332], [9.61, 2.532, 10.298], [8.568, 6.41, 6.892], [2.252, 10.253, 9.502], [7.041, 9.083, 7.888], [3.903, 4.361, 7.968], [0.416, 5.157, 9.834], [1.005, 6.893, 8.005], [4.42, 4.039, 6.454], [9.868, 6.897, 6.003], [6.11, 7.715, 11.596], [5.991, 1.243, 10.958], [9.535, 0.22, 5.324], [8.294, 2.97, 7.953], [0.71, 1.249, 11.976], [4.169, 8.486, 9.984], [8.001, 0.454, 5.857], [0.483, 0.132, 6.059], [3.167, 1.306, 5.88], [6.786, 10.088, 5.119], [8.024, 4.979, 6.27], [1.604, 5.177, 10.929], [5.736, 5.21, 12.26], [6.524, 3.876, 11.785], [7.524, 7.674, 7.134], [7.779, 2.079, 5.678], [0.487, 0.898, 7.506], [6.811, 8.671, 9.418], [7.382, 3.374, 13.086], [7.997, 10.326, 7.386], [5.934, 3.531, 6.66], [3.774, 6.914, 6.09], [8.16, 2.781, 9.594], [0.646, 2.43, 10.831], [1.328, 6.404, 11.982], [7.532, 3.424, 6.602], [9.928, 4.728, 17.336], [3.947, 5.738, 8.841], [5.308, 9.598, 5.729], [4.627, 8.132, 5.378], [0.841, 7.464, 6.481], [4.285, 0.281, 5.312], [7.125, 1.53, 9.802], [4.673, 0.508, 10.374], [9.406, 6.93, 12.877], [7.686, 8.278, 16.363], [4.343, 5.45, 5.626], [10.408, 6.508, 9.148], [5.769, 6.725, 12.81], [7.495, 4.022, 10.469], [4.357, 7.252, 13.451], [1.386, 3.703, 11.573], [2.966, 5.509, 10.113], [6.705, 0.48, 12.17], [1.712, 0.873, 5.247], [8.52, 6.663, 14.191], [5.453, 2.718, 11.441], [3.676, 3.049, 23.874], [1.76, 9.011, 16.774], [0.729, 2.26, 17.489], [8.876, 8.295, 25.829], [3.888, 6.735, 21.762], [10.173, 3.044, 25.457], [2.262, 8.297, 24.356], [4.925, 3.045, 25.459], [6.397, 10.045, 24.067], [6.587, 1.51, 20.215], [2.368, 1.444, 22.269], [8.926, 6.544, 23.871], [1.528, 8.168, 20.31], [8.876, 1.297, 25.829], [10.173, 6.544, 25.457], [10.174, 10.044, 25.458], [7.51, 1.295, 24.353], [1.221, 4.75, 20.674], [0.531, 8.772, 18.581], [3.85, 2.864, 21.722], [5.499, 9.13, 18.54], [8.925, 10.043, 23.872], [3.627, 8.298, 25.832], [7.058, 0.332, 14.124], [10.207, 4.813, 22.023], [3.627, 4.801, 25.833], [2.261, 4.798, 24.357], [6.516, 4.828, 20.506], [5.865, 6.494, 21.592], [0.817, 4.795, 25.879], [3.627, 1.298, 25.832], [8.877, 4.796, 25.83], [1.148, 6.547, 24.068], [10.486, 10.096, 16.566], [8.927, 3.045, 23.871], [6.07, 8.294, 25.877], [10.005, 0.211, 20.024], [6.398, 3.044, 24.068], [2.727, 0.438, 17.378], [4.924, 10.044, 25.458], [3.937, 10.42, 19.016], [2.302, 8.035, 22.174], [6.069, 1.294, 25.88], [6.638, 1.844, 15.279], [1.148, 3.045, 24.07], [1.148, 10.047, 24.069], [7.511, 4.795, 24.354], [7.769, 1.282, 22.097], [2.26, 1.296, 24.357], [9.165, 6.614, 21.676], [7.874, 3.152, 20.064], [7.51, 8.295, 24.354], [6.387, 8.092, 20.344], [5.263, 6.584, 19.03], [1.399, 1.391, 14.772], [3.676, 10.046, 23.874], [4.924, 6.544, 25.457], [6.397, 6.544, 24.067], [3.676, 6.548, 23.873], [7.764, 4.761, 22.191], [9.272, 2.653, 15.435], [0.819, 8.295, 25.881], [5.83, 2.999, 21.412], [8.684, 1.182, 18.034], [9.059, 3.092, 21.768], [3.742, 8.497, 15.934], [2.458, 2.82, 20.235], [0.819, 1.294, 25.881], [7.783, 8.386, 22.138], [6.069, 4.794, 25.879], [10.27, 1.196, 22.171], [2.502, 4.712, 22.238], [4.58, 8.532, 20.952], [7.493, 10.036, 20.299], [1.159, 1.364, 20.798], [5.84, 4.264, 15.556], [7.512, 3.65, 14.979], [7.872, 6.473, 20.137], [2.716, 6.437, 20.096], [4.627, 1.023, 20.605], [3.606, 6.074, 17.202], [8.658, 5.154, 14.71], [7.504, 3.356, 17.097], [5.644, 1.37, 18.261], [2.126, 10.334, 20.119], [9.375, 2.806, 17.245], [4.358, 4.734, 20.688], [8.859, 7.578, 15.483], [2.273, 2.116, 16.252], [6.957, 6.944, 13.868], [0.416, 8.987, 12.472], [4.708, 7.688, 17.445], [3.666, 8.985, 13.874], [10.198, 8.613, 21.521], [5.449, 2.813, 16.956], [4.116, 2.025, 15.761], [1.866, 9.436, 14.585], [1.16, 7.086, 16.423], [6.362, 7.36, 16.58], [0.235, 6.525, 20.328], [1.834, 4.032, 15.754], [5.656, 4.134, 18.583], [5.071, 10.067, 14.096], [0.479, 0.135, 13.489], [3.886, 4.982, 18.757], [1.802, 4.793, 18.612], [3.164, 9.62, 12.093], [0.059, 2.989, 20.339], [9.569, 9.976, 18.164], [3.041, 8.539, 18.43], [1.145, 5.294, 16.921], [8.274, 8.639, 17.854], [8.951, 10.086, 21.695], [7.27, 9.613, 15.629]]}, "structure_after_r2SCAN": {"cell_angstrom": [10.5, 10.5, 31.0], "elements": "O Si O Si O O O O O O Si O Si O O O O Si O Si O O O Si O O Si O O O O Si Si Si O O Si O Si O O O O O O O Si Si Si O Si O Si Si O Si O O O O Si O Si Si O O O O O O Si O O Hf O O Hf Hf Hf Hf O Hf O O Hf O Hf Hf Hf Hf O Hf O O O Hf O O Hf Hf O O O O O O O O O O O Hf Hf O O O O O Hf O Hf Hf O Hf Hf O O O Hf O O O O O O O Hf O O O O O O O O O Ta O Ta O O O O O O O O Ta O O Ta O O Ta Ta O Ta O O O O O O O O Ta Ta O O O Ta O Ta O Ta O", "tags": "011100111010010010100100011001100000111000110001110100000111101111111011211212222112122221111221122112222122121211212221211211122221121111121211111111111111111111111111111111111111111111", "positions_angstrom": [[3.092, 1.121, 7.485], [0.108, 7.52, 11.852], [5.404, 6.204, 9.476], [5.647, 7.72, 10.039], [2.183, 6.984, 5.694], [3.866, 6.94, 7.734], [1.56, 2.198, 9.477], [10.22, 7.632, 10.272], [9.257, 0.242, 13.723], [9.058, 6.115, 8.403], [3.537, 9.846, 10.395], [5.565, 9.463, 7.326], [1.804, 0.98, 8.45], [3.764, 3.257, 17.443], [3.583, 2.873, 5.671], [0.832, 9.074, 6.332], [9.615, 2.568, 10.287], [8.568, 6.41, 6.892], [2.248, 10.226, 9.457], [7.041, 9.083, 7.888], [3.903, 4.361, 7.968], [0.423, 5.16, 9.827], [1.005, 6.893, 8.005], [4.42, 4.039, 6.454], [9.868, 6.897, 6.003], [6.169, 7.622, 11.553], [6.006, 1.17, 10.844], [9.535, 0.22, 5.324], [8.294, 2.97, 7.953], [0.732, 1.237, 11.885], [4.193, 8.431, 9.953], [8.001, 0.454, 5.857], [0.483, 0.132, 6.059], [3.167, 1.306, 5.88], [6.786, 10.088, 5.119], [8.024, 4.979, 6.27], [1.61, 5.181, 10.923], [5.648, 5.104, 12.163], [6.479, 3.804, 11.69], [7.524, 7.674, 7.134], [7.779, 2.079, 5.678], [0.487, 0.898, 7.506], [6.827, 8.666, 9.415], [7.416, 3.301, 12.926], [7.997, 10.326, 7.386], [5.934, 3.531, 6.66], [3.774, 6.914, 6.09], [8.166, 2.77, 9.57], [0.654, 2.452, 10.798], [1.325, 6.416, 11.958], [7.532, 3.424, 6.602], [10.123, 4.675, 17.117], [3.947, 5.738, 8.841], [5.308, 9.598, 5.729], [4.627, 8.132, 5.378], [0.841, 7.464, 6.481], [4.285, 0.281, 5.312], [7.166, 1.492, 9.735], [4.704, 0.453, 10.212], [9.354, 6.966, 12.704], [7.748, 8.18, 16.185], [4.343, 5.45, 5.626], [10.412, 6.502, 9.13], [5.764, 6.607, 12.729], [7.438, 4.006, 10.378], [4.363, 7.184, 13.334], [1.392, 3.708, 11.561], [2.975, 5.518, 10.115], [6.727, 0.364, 12.018], [1.712, 0.873, 5.247], [8.561, 6.555, 14.032], [5.438, 2.618, 11.362], [3.792, 2.964, 23.593], [1.837, 8.963, 16.57], [0.879, 2.165, 17.29], [8.992, 8.211, 25.548], [4.0, 6.65, 21.499], [10.289, 2.959, 25.176], [2.378, 8.212, 24.075], [5.041, 2.96, 25.177], [6.512, 9.96, 23.785], [6.711, 1.44, 19.972], [2.487, 1.37, 21.99], [9.041, 6.459, 23.59], [1.644, 8.081, 20.043], [8.992, 1.213, 25.547], [10.289, 6.459, 25.175], [10.29, 9.959, 25.176], [7.626, 1.21, 24.072], [1.335, 4.671, 20.407], [0.619, 8.719, 18.338], [3.967, 2.792, 21.454], [5.596, 9.065, 18.284], [9.041, 9.959, 23.59], [3.743, 8.213, 25.551], [7.134, 0.254, 13.957], [10.33, 4.73, 21.754], [3.742, 4.716, 25.552], [2.376, 4.713, 24.076], [6.634, 4.761, 20.224], [5.973, 6.408, 21.321], [0.933, 4.71, 25.598], [3.742, 1.213, 25.55], [8.992, 4.712, 25.548], [1.264, 6.462, 23.787], [10.554, 10.029, 16.318], [9.042, 2.96, 23.589], [6.186, 8.209, 25.596], [10.112, 0.128, 19.781], [6.514, 2.959, 23.787], [2.88, 0.379, 17.139], [5.04, 9.959, 25.177], [4.052, 10.347, 18.795], [2.418, 7.959, 21.896], [6.185, 1.21, 25.598], [6.796, 1.768, 15.121], [1.263, 2.96, 23.788], [1.264, 9.962, 23.788], [7.627, 4.71, 24.072], [7.876, 1.208, 21.821], [2.376, 1.211, 24.076], [9.278, 6.528, 21.401], [7.996, 3.075, 19.792], [7.626, 8.21, 24.073], [6.516, 8.028, 20.104], [5.346, 6.491, 18.778], [1.536, 1.379, 14.591], [3.792, 9.961, 23.592], [5.04, 6.459, 25.176], [6.512, 6.46, 23.785], [3.792, 6.463, 23.592], [7.887, 4.689, 21.906], [9.428, 2.595, 15.266], [0.934, 8.21, 25.6], [5.945, 2.944, 21.143], [8.81, 1.124, 17.816], [9.174, 3.019, 21.496], [3.816, 8.437, 15.748], [2.568, 2.745, 19.975], [0.934, 1.209, 25.6], [7.884, 8.302, 21.864], [6.185, 4.709, 25.598], [10.382, 1.119, 21.913], [2.626, 4.64, 21.964], [4.706, 8.457, 20.685], [7.613, 9.961, 20.039], [1.272, 1.294, 20.532], [6.01, 4.208, 15.37], [7.686, 3.58, 14.803], [7.982, 6.402, 19.861], [2.827, 6.364, 19.836], [4.752, 0.956, 20.359], [3.633, 6.008, 16.969], [8.866, 5.046, 14.463], [7.67, 3.317, 16.901], [5.778, 1.301, 18.022], [2.235, 10.269, 19.857], [9.54, 2.769, 17.079], [4.465, 4.657, 20.416], [8.91, 7.45, 15.329], [2.439, 2.087, 16.058], [6.969, 6.712, 13.782], [0.464, 8.979, 12.395], [4.775, 7.62, 17.237], [3.731, 8.942, 13.737], [10.303, 8.52, 21.27], [5.599, 2.739, 16.726], [4.271, 1.977, 15.505], [1.942, 9.42, 14.448], [1.277, 7.054, 16.144], [6.427, 7.267, 16.388], [0.344, 6.445, 20.056], [1.992, 3.985, 15.51], [5.785, 4.071, 18.326], [5.152, 9.997, 13.963], [0.536, 0.122, 13.388], [4.0, 4.908, 18.511], [1.935, 4.695, 18.368], [3.188, 9.628, 11.99], [0.16, 2.911, 20.059], [9.642, 9.907, 17.924], [3.13, 8.468, 18.229], [1.334, 5.268, 16.667], [8.34, 8.56, 17.665], [9.081, 10.005, 21.432], [7.361, 9.51, 15.43]]}, "run_times": ["melt and quench of 2 cells with the learned potential PET-MAD, 64 runs (186 atoms): 2,757 to 5,511 s each on 4 vCPUs (AMD EPYC, Intel Xeon).", "r²SCAN relaxation, 128 runs (186 atoms): 140 to 1,916 s each on 16 vCPUs (AMD EPYC, Intel Xeon).", "HSE06 single point, 4 runs (186 atoms): 699 to 1,373 s each on 16 vCPUs (AMD EPYC, Intel Xeon)."]}